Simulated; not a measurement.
{"formula": "SrHfO3", "space_group": "Pnma", "property": "barrier to an ion's migration", "of": {"ion": "O", "charge": -2, "mechanism": "vacancy", "path": "the easiest"}, "method": {"name": "HSE06 in a supercell, on paths from nudged elastic bands in the learned potential PET-MAD", "program": "The DFT code, with UPET 0.3.1 and ASE 3.30 for the paths", "known_error": "In our tests on 21 barriers of charged defects in insulators, nearly all of them vacancies, HSE06 missed the measured one by 0.16 eV on average and was too low in 17, where r²SCAN missed by 0.13 eV."}, "notes": ["The barrier is the least energy, above the lowest form of one isolated vacancy, at which the hops that were found join into an endless path. The energy to make the vacancy, its binding to other defects, and zero-point motion are left out.", "The supercell has 80 atoms and repeats every 11.5 Å, with the crystal's lattice held. The vacancy is made by removing O²⁻, against a uniform background charge, so no polaron goes with it. The lattice is r²SCAN's, and HSE06's own could give another barrier. The potential has no notion of charge, so its own energies may be those of another charge.", "The potential's own values come from structures that the learned potential PET-MAD relaxed and DFT didn't. The potential was trained on r²SCAN, and has no notion of charge.", "HSE06 samples the supercell's whole zone with one special k-point.", "An element's sites are numbered in the order in which the structure lists them.", "Fixed settings of the search for hops, unless a run says otherwise: BFGS relaxes the defect's forms to 0.015 eV/Å or for 150 steps, whichever comes first. A band starts with 5 to 9 images between its ends, and has springs of 1 eV/Å² and the improved tangent. FIRE moves it to 0.3 eV/Å or for 25 steps, and then, with its top image climbing and looser limits for the others, to 0.04 eV/Å or for 80 steps. A band that passes a resting place is split there. A top image that hasn't settled is then moved on its own, by BFGS. A hop is given up if its ends relax to other places, if over 0.12 eV/Å is left on its top image, or if an atom jumps over 2.2 Å between images. In a larger cell BFGS relaxes each form and saddle to 0.01 eV/Å or for 110 steps, with a saddle kept from moving along its band. Any band still running 120 minutes into the search is stopped, and so is any relaxation at 180 minutes.", "Fixed settings of DFT's correction of a hop: it takes up to 10 quasi-Newton steps, which start from the potential's force constants and move no atom over 0.2 Å. They end once the next is predicted to change the energy by under 0.02 eV, or 0.06 after the last that is allowed, and that change is added. A saddle whose first forces reach 0.15 eV/Å (rms) is also tested by a step off it, if any step is left. HSE06 takes its own such steps after the semilocal functional's, from that one's geometry and force constants wherever it has settled the cell.", "The values leave out spin–orbit coupling.", "The remaining notes are on the crystal's structure and ground state.", "The gap in r²SCAN is typically 20 to 30% too narrow, by our tests.", "With spin–orbit coupling a gap in r²SCAN is usually too narrow, so it needn't be nearer the real one than the gap without."], "caution": "Some of these results are doubtful; see the notes after them.", "values": {"barrier_eV": 0.65, "path_crosses_the_crystal": "in the bc plane", "hops_calculated_in_DFT": [{"between": "O1 and O2", "length_Å": 2.93, "direction": "along ⟨221⟩", "saddle_above_the_lowest_form_eV": 0.63}, {"between": "O2 and O2", "length_Å": 2.97, "saddle_above_the_lowest_form_eV": 0.65}, {"between": "O2 and O2", "length_Å": 2.92, "direction": "in the ac plane", "saddle_above_the_lowest_form_eV": 0.68}, {"between": "O1 and O2", "length_Å": 2.96, "saddle_above_the_lowest_form_eV": 0.68}, {"between": "O1 and O2", "length_Å": 2.92, "saddle_above_the_lowest_form_eV": 0.7}, {"between": "O1 and O2", "length_Å": 2.97, "saddle_above_the_lowest_form_eV": 0.73}], "energy_above_the_lowest_form_eV": {"O1": 0.0, "O2": 0.01}, "neighbours_of_the_moving_ion": {"at_the_limiting_saddle": "1 Hf at 1.94 Å and 2 Sr at 2.41 Å", "nearest_other_atom_there": "O at 2.85 Å", "nearest_Hf_there_had_they_not_moved": "1.80 Å", "nearest_Hf_when_it_is_on_its_lattice_site": "2 at 2.08 Å"}, "by_the_learned_potential_alone": {"barrier_without_size_correction_eV": 0.89, "energies_along_the_limiting_hop_without_size_correction_eV": [0.0, 0.26, 0.48, 0.89, 0.59, 0.22, 0.02], "limiting_hop_bows_by_Å": 0.4}}, "structure": {"cell": {"a": 5.798, "b": 8.164, "c": 5.768}, "sites": [["Sr", "4c", 0.0264, 0.25, 0.4943], ["Hf", "4a", 0, 0, 0], ["O", "4c", 0.4849, 0.25, 0.5694], ["O", "8d", 0.2176, 0.5365, 0.7175]], "relaxed_in": "r²SCAN", "starting_structure": "a calculated one from the Materials Project"}, "ground_state": {"method": "r²SCAN", "program": "dft", "energy_above_hull_meV_per_atom": 0, "magnetic_order": "none"}, "notes_on_the_results": {"notes": ["As the potential relaxes it in this supercell, without DFT, the vacancy is lowest at O2. It is as low at O1.", "The barrier isn't corrected for the strain between the defect and its periodic copies, which is often worth 0.1 eV. The potential's correction, from a cell of 320 atoms (16.4 Å), wasn't applied, since the potential is too far from HSE06 here. By a sum over point charges, the charge's interaction with its copies makes the barrier too high by about 0.5 eV divided by the static permittivity, which wasn't calculated.", "For comparison, r²SCAN by the DFT code puts the limiting saddle 0.66 eV above the same form of the vacancy, in the same supercell, where HSE06 has 0.65.", "On the vacancy and the saddle as r²SCAN had relaxed them, HSE06 found forces of 0.06 and 0.03 eV/Å (rms), so small that the gain from relaxing was only estimated.", "HSE06's barrier was sought only for the easiest path. In the semilocal functional, the easiest path takes 0.66 eV, and joining hops into one network in all three directions takes 0.71 eV, by a calculation that rests partly on structures which only the potential relaxed.", "In the supercell the potential has 0.89 eV for the saddle that limits its own easiest path, and on the same structures, with no atom moved, a second potential, PET-OMat, has 1.11 eV.", "The search follows a limited number of forms and hops, and can miss a lower path. Of 12 candidate hops, 9 were followed to a saddle."]}, "run_times": {"this_property": ["HSE06 single point, 12 runs: from 13 s (20 atoms, 18 k-points) to 70 s (79 atoms, 1 k-point, charged cell) on 16 vCPUs (AMD EPYC), summing to 11 min.", "r²SCAN single point, 19 runs: from 9 s (20 atoms, 18 k-points) to 39 s (79 atoms, 1 k-point, charged cell) on 4 vCPUs (AMD EPYC), summing to 7.7 min.", "The learned potential PET-MAD, relaxations and nudged elastic bands for a vacancy's hops (79 atoms, at least 9 paths, minima and saddles relaxed again with 319 atoms): 7.3 min on 16 vCPUs (Intel Xeon).", "The learned potential PET-MAD, finite-difference Hessian to precondition DFT's steps, 8 runs (79 atoms): 74 s to 1.7 min each on 4 vCPUs (AMD EPYC), summing to 12 min.", "Together these used 6.3 vCPU-hours."]}}